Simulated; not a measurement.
{"formula": "Hf3ZrPd12", "space_group": "P4/mmm", "property": "electric field gradients and quadrupole couplings", "method": {"name": "r²SCAN", "program": "dft", "known_error": "In our tests on 74 crystals, 83 quadrupole couplings of various elements lay typically 10% from the measured ones, and within 25% four times in five, though small ones can be far off."}, "notes": ["Spin–orbit coupling is left out, which can move the gradients at and beside Hf. In our tests it moved some heavy elements' by next to nothing, and Bi's in Bi₂Se₃ by over half."], "caution": "Some of these results are doubtful; see the notes after them.", "values": {"sites": null}, "structure": {"cell": {"a": 3.984, "c": 15.951}, "sites": [["Hf", "1a", 0, 0, 0], ["Hf", "2g", 0, 0, 0.2496], ["Zr", "1b", 0, 0, 0.5], ["Pd", "1c", 0.5, 0.5, 0], ["Pd", "1d", 0.5, 0.5, 0.5], ["Pd", "2h", 0.5, 0.5, 0.2494], ["Pd", "4i", 0, 0.5, 0.1247], ["Pd", "4i", 0, 0.5, 0.374]], "relaxed_in": "r²SCAN", "starting_structure": "a calculated one from the Alexandria database"}, "ground_state": {"method": "r²SCAN", "program": "dft", "energy_above_hull_meV_per_atom": 19, "magnetic_order": "none"}, "notes_on_the_results": {"notes": ["The gradients are for atoms at rest. Vzz is the tensor's principal value of largest size, in 10²¹ V/m², and η its asymmetry. C_Q is the size of eQVzz/h, for ¹⁷⁷Hf, which has spin 7/2 and Q = +3370 mb (Stone, IAEA, INDC(NDS)-0833, 2021). A site's number counts its element's sites in the structure's order. None is given as a value, since a gradient at Hf didn't settle.", "The gradient at Hf1 didn't settle, since its Vzz of about +0.48 changes by 0.19 on a coarser mesh of k-points.", "The gradient at Hf2 didn't settle, since its Vzz of about −0.17 changes by 0.21 on a coarser mesh of k-points.", "Vzz at other sites: Zr +0.36, Pd1 −8.77, Pd2 −8.92, Pd3 −8.96, Pd4 −9.07, Pd5 −9.05. Vzz at Zr is unsure, since it changes much with the k-points.", "At another element's site that isn't called unsure, a coarser mesh of k-points may change the gradient by up to a quarter, or by 0.04 × 10²¹ V/m² where it is small."]}, "run_times": {"this_property": ["r²SCAN single point with electric field gradients (16 atoms, 768 k-points): 20 s on 16 vCPUs (AMD EPYC).", "r²SCAN single point with electric field gradients (16 atoms, 392 k-points): 65 s on 4 vCPUs (Intel Xeon).", "Together these used 9.7 vCPU-minutes."]}}